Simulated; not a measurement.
{"formula": "Ba2Cu2AlF11", "space_group": "P3_2", "property": "refractive index and optical absorption", "method": {"name": "r²SCAN by independent particles, moved to HSE06's gap, without excitons, local fields, phonons or spin–orbit coupling", "program": "dft", "known_error": "We have no test on magnets, and in our tests on 54 other crystals with direct gaps over 1.2 eV, it missed the refractive index measured below the gap by 3% on average."}, "notes": ["The onsets share the error of HSE06's gap. In our tests on 44 magnetic insulators of 3d metals, HSE06 missed the measured gap, mostly an edge of absorption, by 0.7 eV on average, and was usually too wide.", "The remaining notes are on the crystal's structure and ground state.", "r²SCAN can choose the wrong magnetic order, or give one to a crystal that really has none."], "caution": "Some of these results are doubtful; see the notes after them.", "structure": {"cell": {"a": 7.307, "c": 14.062}, "sites": [["Ba", "3a", 0.0103, 0.1703, 0], ["Ba", "3a", 0.5244, 0.205, 0.8014], ["Cu", "3a", 0.103, 0.4598, 0.7465], ["Cu", "3a", 0.329, 0.3146, 0.5781], ["Al", "3a", 0.162, 0.5042, 0.2643], ["F", "3a", 0.0031, 0.248, 0.3183], ["F", "3a", 0.0382, 0.3998, 0.1533], ["F", "3a", 0.0448, 0.1754, 0.5401], ["F", "3a", 0.0726, 0.7411, 0.0428], ["F", "3a", 0.0779, 0.6247, 0.582], ["F", "3a", 0.2247, 0.5447, 0.8931], ["F", "3a", 0.262, 0.5965, 0.3854], ["F", "3a", 0.3014, 0.1128, 0.1165], ["F", "3a", 0.4233, 0.3487, 0.4456], ["F", "3a", 0.431, 0.3875, 0.9586], ["F", "3a", 0.5775, 0.188, 0.2863]], "relaxed_in": "r²SCAN", "starting_structure": "a calculated one from the Materials Project"}, "values": {"refractive_index_at_long_wavelengths": 1.49, "electronic_permittivity": 2.21, "refractive_index_at_589_nm": 1.49, "refractive_index_at_589_nm_by_polarisation": {"across c": 1.5, "along c": 1.49}, "birefringence_at_long_wavelengths": 0.009, "birefringence_at_589_nm": 0.009, "abbe_number": 91, "onset_of_direct_absorption_at_1_per_μm_eV": 5.73, "onset_above_band_gap_eV": 0.54, "onset_of_direct_absorption_at_10_per_μm_eV": 7.98, "direct_absorption_at_589_nm_per_μm": 0, "efficiency_of_an_ideal_solar_cell_0.5_μm_thick_by_direct_absorption_percent": 0.0}, "ground_state": {"method": "r²SCAN", "program": "dft", "energy_above_hull_meV_per_atom": 0, "magnetic_order": "ferrimagnetic"}, "notes_on_the_results": {"notes": ["Every transition is moved up by 3.37 eV, which makes the least direct gap 5.19 eV, as in HSE06. That is also its band gap.", "The transition across r²SCAN's least direct gap, at M, is forbidden or nearly so: its Kane energy 2|p|²/m is under 0.01 eV. No transition at that point up to 3.0 eV higher has a mean Kane energy of 1 eV.", "Direct absorption that is under 1 per μm, but can still matter in a thick piece, begins at the least direct gap of 5.19 eV.", "Some polarisation reaches 1 per μm at 5.19 eV, and each has done so by 5.48 eV. But they don't all reach it at once until 5.80 eV. By axis, it is first reached at 5.19 eV across c and 5.36 eV along c.", "Up to 12 eV, the mean ε₂, smoothed, has peaks of 0.25 at 6.0 eV, 0.21 at 6.8 eV and 0.74 at 8.8 eV.", "The shift exceeds the gap that it corrects, so the strength of the absorption near the edge is uncertain. Where that absorption is strong, the index is uncertain too, even at long wavelengths. In a magnet one shift for all transitions is crude, and those within an ion's own shell, which colour many such crystals, are missing.", "The order of its spins splits polarisations that the given structure makes alike, so the spread of the onsets is unsure, and the birefringence may owe something to that order.", "The remaining notes are on the crystal's structure and ground state.", "Its opposed Cu moments are equal, as in an antiferromagnet, and it counts as ferrimagnetic only because no symmetry relates their sites.", "Without a U, the gap in r²SCAN of a compound with moments on an open d shell can be several times too narrow."]}, "run_times": {"this_property": ["HSE06 single point with band energies (48 atoms, 12 k-points, bands at 7 k-points, spin-polarised): 4.1 min on 32 vCPUs (AMD EPYC).", "r²SCAN single point with independent-particle optics, 2 runs (48 atoms, 72 k-points, spin-polarised): 14 min (1 k-point for the optics, 97 empty bands) and 94 min (170 empty bands) on 16 vCPUs (AMD EPYC).", "Together these used 31 vCPU-hours."]}}